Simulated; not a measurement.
{"material": "amorphous Al₅₅B₂₆Si₁₉ oxynitride with 5% N", "nominal_atomic_percent": {"Al": 21.52, "B": 10.17, "N": 3.04, "O": 57.83, "Si": 7.43}, "how_its_cells_were_made": "The learned potential PET-MAD-S 1.6 cooled 6 melts of about 98 atoms (starting temperature 3200 to 4200 K) at 87 to 110 K/ps, with its pressure corrected to DFT's, to 45% of their starting temperature, and then to 300 K in a few ps. VASP, in r²SCAN+rVV10 without spin, then relaxed each glass's atoms and volume at 0 K. Springs kept the hot anions from pairing. So fast a quench leaves more disorder than a real glass has, and the composition may really crystallise or unmix.", "caution": "Some of these results are doubtful; see the notes after them.", "cells": 6, "density": {"method": "The volume that VASP's r²SCAN+rVV10 gave after the learned potential's quench.", "known_error": "It was 4% from the measured density (root mean square) in 45 oxide glasses and dense films.", "g_per_cm3": 2.69}, "thermal_conductivity": {"method": "Calculated by the harmonic theory of Allen and Feldman, in r²SCAN+rVV10 without spin, by our plane-wave PAW DFT code. That relaxed each cell's atoms again at its volume, to 0.003 eV/Å, and found its force constants by perturbation theory, at 500 eV and Γ. They were interpolated to 4×4×4 wavevectors, with the long-ranged forces of the Born charges. A mode's diffusivity sums its couplings to the others by the heat flux, and we gave that sum's delta function a Gaussian's standard deviation of 1.6 to 1.7 meV, which is four spacings of the lower half of the modes. The modes have Bose–Einstein statistics, and the structure is frozen at every temperature. Anharmonicity, the long free paths of sound waves, any electrons' heat and a film's interfaces are left out.", "known_error": "It usually reads low, and it failed its check on films. For about 55 bulk oxide glasses at room temperature, it gave a median 0.8 of the measured value, and 0.65 to 1.1 for eight in ten. About a quarter of those were measured as diffusivities, which we multiplied by our own heat capacities. For 19 oxide and nitride films the median was 0.8 too, but that range was 0.5 to 1.6, and it predicted the changes between one laboratory's films no better than assuming none. In–Zn and In–Ga–Zn oxides read 0.45 to 0.75, and no oxide of Hf or Zr could be checked. Other temperatures are nearly unchecked, and the cold values can be much lower still, as Si₃N₄'s was at 100 K.", "numerical_tests": "In tests on three to fourteen oxide cells each, other k-points, a higher cutoff or HSE06 moved the value at 300 K by under 2%. Twice the atoms moved Al₂O₃'s by 2%, and SiO₂'s by −1 ± 8%. VASP's force constants, with our own sum, agreed within 3% in two cells.", "at_300_k_w_per_m_k": 1.03, "its_standard_error_over_the_cells": 0.02, "by_cell_at_300_k_w_per_m_k": {"1": 1.08, "2": 0.945, "3": 1.04, "4": 1.03, "5": 1.09, "6": 0.98}, "thermal_diffusivity_at_300_k_mm2_per_s": 0.481, "by_temperature_w_per_m_k": {"100 K": 0.443, "150 K": 0.66, "200 K": 0.821, "250 K": 0.94, "300 K": 1.03, "400 K": 1.15, "500 K": 1.22, "600 K": 1.26}}, "minimum_thermal_conductivity": {"method": "Cahill and Pohl's formula, for comparison, with the speeds of sound from Voigt's averages of VASP's r²SCAN+rVV10 elastic constants. For those a learned potential proposed how the ions follow a strain.", "known_error": "For about 75 oxides and nitrides, the value at 300 K was a median 1.0 times the measured one, and 0.7 to 1.6 for eight in ten. Such cells' Young's moduli average about a fifth under the measured ones, so the speeds are probably a tenth low.", "longitudinal_and_transverse_speeds_km_per_s": [6.69, 3.79], "at_300_k_w_per_m_k": 1.3, "at_high_temperature_w_per_m_k": 1.6}, "thermodynamics": {"method": "Our harmonic sums over the same r²SCAN+rVV10 modes of our DFT code, at constant volume.", "known_error": "They weren't checked against measurements. They leave out anharmonicity, expansion, the glass transition and the configurational entropy.", "heat_capacity_j_per_g_k": {"100 K": 0.253, "150 K": 0.421, "200 K": 0.568, "250 K": 0.693, "300 K": 0.796, "400 K": 0.948, "500 K": 1.05, "600 K": 1.12}, "vibrational_entropy_at_300_k_j_per_k_and_mole_of_atoms": 13.0, "zero_point_energy_mev_per_atom": 104.0}, "vibrations": {"method": "Our sums over the same harmonic r²SCAN+rVV10 modes and Allen–Feldman diffusivities of our DFT code, with the cells pooled. A participation ratio is 1 where all atoms share a mode's energy equally.", "known_error": "They weren't checked against measurements. In four cells of various glasses, VASP's wavenumbers agreed within about 5 cm⁻¹ (root mean square). So small a cell describes the lowest band poorly, and overstates a localised mode's participation ratio.", "columns": ["per cent of the modes", "their mean diffusivity in mm²/s", "per cent of the conductivity at 300 K", "their mean participation ratio at Γ", "per cent of the infrared intensity at Γ, by the Born charges of every cell"], "by_wavenumber_per_cm": {"0 to 100": [3.6, 0.973, 12.2, 0.37, 0.3], "100 to 200": [11.4, 0.646, 24.5, 0.45, 1.0], "200 to 300": [12.7, 0.549, 21.6, 0.45, 2.5], "300 to 400": [12.4, 0.476, 16.5, 0.44, 5.8], "400 to 500": [10.4, 0.411, 10.3, 0.43, 7.3], "500 to 600": [9.0, 0.331, 6.0, 0.37, 8.0], "600 to 700": [9.7, 0.263, 4.2, 0.33, 11.2], "700 to 800": [7.9, 0.241, 2.5, 0.28, 10.9], "800 to 900": [5.7, 0.201, 1.2, 0.19, 8.8], "900 to 1000": [4.2, 0.127, 0.4, 0.11, 6.9], "1000 to 1100": [4.3, 0.099, 0.2, 0.1, 7.7], "1100 to 1200": [3.0, 0.14, 0.2, 0.08, 7.9], "1200 to 1300": [2.0, 0.117, 0.1, 0.07, 6.1], "1300 to 1400": [1.4, 0.078, 0.0, 0.04, 4.7], "1400 to 1500": [1.2, 0.089, 0.0, 0.03, 5.8], "1500 to 1600": [1.0, 0.08, 0.0, 0.03, 3.9], "1600 to 1700": [0.1, 0.037, 0.0, 0.03, 0.5], "1900 to 2000": [0.1, 0.101, 0.0, 0.02, 0.5]}}, "dielectric_response": {"method": "Perturbation theory in r²SCAN+rVV10 by our DFT code, on a shifted 2×2×2 mesh, with the ions' part from the harmonic modes at Γ. One soft mode can dominate that part in a cell, so these are medians over every cell.", "known_error": "These weren't themselves checked against measurements. In 356 oxide cells both constants were a median 2% above those of a method in VASP, whose static constant erred by about 25% against measured oxides. That one was 1.6 to 1.8 times too high for five of nine films with much La or Zr, and only 0.4 to 0.6 of the four highest measured constants, those of Nb₂O₅, SrTa₂O₆, LaLuO₃ and a bismuth borate.", "electronic_dielectric_constant": 2.59, "static_dielectric_constant": 6.6, "mean_born_charges_e": {"Al": 2.78, "B": 2.16, "N": -1.99, "O": -1.72, "Si": 3.15}}, "notes_on_the_results": {"caution": ["In these cells, as last relaxed in r²SCAN+rVV10 by our DFT code, boron has only two neighbours within 2 Å at 1 of 60 sites. The learned potential's fast quench often leaves such atoms, which a real glass needn't have. In r²SCAN+rVV10, cells with them typically have a harmonic mode at 1,800 to 2,100 cm⁻¹, which cells without them lack."]}, "run_times": ["r²SCAN+rVV10 relaxation, perturbation theory with a field and Allen–Feldman sums in our DFT code, 6 runs (97 to 100 atoms): 308 to 369 s each on 16 vCPUs (AMD EPYC)."]}